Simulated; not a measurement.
{"formula": "LuNpO4", "space_group": "R-3m", "property": "refractive index and optical absorption", "method": {"name": "r²SCAN by independent particles, moved to HSE06's gap, without excitons, local fields, phonons or spin–orbit coupling", "program": "dft", "known_error": "We have no test on magnets, and in our tests on 54 other crystals with direct gaps over 1.2 eV, it missed the refractive index measured below the gap by 3% on average."}, "notes": ["Spin–orbit coupling, which is left out, splits a partly filled f shell, and may change the gap and this spectrum markedly.", "r²SCAN puts lutetium's filled 4f level too high, so it may form the valence top here or mix into it, where a real crystal's doesn't.", "The onsets share the error of HSE06's gap. We have no test on such magnets, and in our tests on four magnetic dioxides of actinides HSE06 missed the measured gap by 0.3 eV on average.", "Coordinates of k are in the reciprocal axes of the conventional cell.", "The remaining notes are on the crystal's structure and ground state.", "A partly filled 5f shell has several states in r²SCAN, and a calculation can end in one that is up to 0.1 eV per atom above the lowest, with another gap and another ranking of the magnetic orders.", "The ground state's moments on neptunium are the spins alone, without the orbital moments that spin–orbit coupling brings. The real moments on neptunium, and their order, may be quite different, or they may vanish.", "r²SCAN puts the filled 5f levels of neptunium too high and the empty ones too low, so the real gap may be much wider than r²SCAN's, as it was by 1.5 to 2 eV in our tests of three dioxides.", "With spin–orbit coupling a gap in r²SCAN is usually too narrow, so it needn't be nearer the real one than the gap without.", "r²SCAN can choose the wrong magnetic order, or give one to a crystal that really has none."], "caution": "Some of these results are doubtful; see the notes after them.", "structure": {"cell": {"a": 3.83, "c": 17.515}, "sites": [["Lu", "3a", 0, 0, 0], ["Np", "3b", 0, 0, 0.5], ["O", "6c", 0, 0, 0.1303], ["O", "6c", 0, 0, 0.3792]], "relaxed_in": "r²SCAN", "starting_structure": "a calculated one from the Alexandria database"}, "values": {"refractive_index_at_long_wavelengths": 2.27, "electronic_permittivity": 5.13, "refractive_index_at_589_nm": 2.37, "refractive_index_at_589_nm_by_polarisation": {"across c": 2.35, "along c": 2.4}, "birefringence_at_long_wavelengths": 0.096, "birefringence_at_589_nm": 0.077, "abbe_number": null, "onset_of_direct_absorption_at_1_per_μm_eV": 2.77, "onset_above_band_gap_eV": 0.36, "onset_of_direct_absorption_at_10_per_μm_eV": 3.09, "direct_absorption_at_589_nm_per_μm": 0, "efficiency_of_an_ideal_solar_cell_0.5_μm_thick_by_direct_absorption_percent": 6.5}, "ground_state": {"method": "r²SCAN", "program": "dft", "energy_above_hull_meV_per_atom": 33, "magnetic_order": "ferromagnetic", "kind_of_order_is_decided_in_this_method": false}, "notes_on_the_results": {"notes": ["Every transition is moved up by 2.07 eV, which makes the least direct gap 2.69 eV, as in HSE06. The band gap in HSE06 is 2.41 eV, and without phonons nothing is absorbed between the two.", "The transition across r²SCAN's least direct gap, at a point near k = (0.02, 0, 1.08), is forbidden or nearly so: its Kane energy 2|p|²/m is under 0.01 eV. No transition at that point up to 3.0 eV higher has a mean Kane energy of 1 eV.", "Some polarisation reaches 1 per μm at 2.74 eV, and at 3.00 eV all of them do, a spread of 0.27 eV. By axis, it is first reached at 2.75 eV across c and 3.00 eV along c.", "Up to 10 eV, the mean ε₂, smoothed by 0.1 eV, has peaks of 2.1 at 3.6 eV, 4.6 at 6.1 eV and 4.5 at 7.2 eV.", "The mean index rises by 0.1129 from 656 to 486 nm, for an Abbe number of 12.1, which doesn't count, since the crystal absorbs at or near those wavelengths.", "Sunlight (AM1.5G) offers 7.4 mA/cm² above the band gap of 2.41 eV, of which a film 500 nm thick on a mirror, with no reflection at its front, absorbs 3.4 by direct transitions. With only the radiative loss of a perfect absorber with that gap, a film's efficiency would be 6.5%. That is as uncertain as the absorption near the edge.", "The shift exceeds the gap that it corrects, so the strength of the absorption near the edge is uncertain. Where that absorption is strong, the index is uncertain too, even at long wavelengths. In a magnet one shift for all transitions is crude, and those within an ion's own shell, which colour many such crystals, are missing. Its magnetic order, with its orbitals, has less symmetry than the given structure, and so adds to any difference between polarisations. Domains, or warmth, would average that part out. With Np, spin–orbit coupling could lower the edge by anything from almost nothing to about 1.2 eV, and no value from this spectrum is corrected for that. If p, d or f levels of Np form a band edge, spin–orbit coupling mixes them, which can brighten a weak or forbidden transition, though not one that parity forbids, and can shrink the spread between polarisations. r²SCAN misplaces the f levels of Np, so the transitions from or to them are unreliable.", "The order of its spins splits polarisations that the given structure makes alike, so the spread of the onsets is unsure, and the birefringence may owe something to that order.", "The remaining notes are on the crystal's structure and ground state.", "The crystal lies 33 meV per atom above another structure of this formula, one built by analogy with a form of TlNpO₄, in space group I4/mcm.", "The gap depends on the magnetic order: on the k-points of the final runs in r²SCAN, an order with opposed spins at +3.4 meV per Np has a gap about 0.5 eV wider than the given order's.", "A distortion to a lower symmetry strains the crystal by up to 1.5% and shifts atoms by up to 0.01 Å, which is averaged out in the structure that is given."]}, "run_times": {"this_property": ["HSE06 single point with band energies, 2 runs (6 atoms, 108 k-points, bands at 8 k-points, spin-polarised): 3.3 to 8.7 min each on 16 vCPUs (Intel Xeon).", "PBEsol+U single point, 2 runs (6 atoms, 32 k-points, spin-polarised): 13 to 50 s each on 4 vCPUs (Intel Xeon).", "PBEsol+U search for the lowest filling of the orbitals (6 atoms, 32 k-points, spin-polarised, light settings): 47 s on 4 vCPUs (Intel Xeon).", "r²SCAN single point with independent-particle optics, 2 runs (6 atoms, 500 k-points, spin-polarised): 53 s (1 k-point for the optics, 26 empty bands) and 4.1 min (35 empty bands, k·p interpolation between the k-points) on 16 vCPUs (Intel Xeon).", "Together these used 4.7 vCPU-hours."]}}